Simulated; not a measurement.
{"formula": "LiCu(SO4)F", "space_group": "C2/c", "property": "altermagnetism and spin splitting", "method": {"name": "r²SCAN+U (U = 3 eV on Cu)", "program": "dft", "known_error": "Its classing of a given order agreed with a second analysis for all 137 antiferromagnets in our tests, so it is as sure as the calculated order and structure."}, "notes": ["In the calculated order, spins are opposed in half of the Cu–Cu pairs at 3.21 Å and in half at 3.72 Å. The real crystal's pattern can be another.", "The remaining notes are on the crystal's structure and ground state.", "In our tests on ten oxides and oxychlorides of divalent Cu, the gap in r²SCAN with a U missed measured ones by 0.4 eV on average, and was from 1.0 too narrow to 0.4 too wide.", "r²SCAN+U can choose the wrong magnetic order, or give one to a crystal that really has none."], "structure": {"cell": {"a": 12.799, "b": 6.118, "c": 10.041, "beta": 117.46}, "sites": [["Li", "8f", 0.0452, 0.2329, 0.495], ["Cu", "8f", 0.1413, 0.1002, 0.8319], ["S", "8f", 0.1711, 0.4109, 0.2936], ["O", "8f", 0.0847, 0.4482, 0.1385], ["O", "8f", 0.1401, 0.2179, 0.3583], ["O", "8f", 0.1778, 0.4042, 0.8934], ["O", "8f", 0.209, 0.1246, 0.6931], ["F", "8f", 0.0261, 0.089, 0.9006]], "relaxed_in": "r²SCAN+U (U = 3 eV on Cu)", "starting_structure": "a calculated one from the Materials Project"}, "values": {"is_altermagnet": false, "largest_spin_moment_within_a_sphere_μB": 0.76, "best_other_order_less_best_altermagnet_meV_per_magnetic_atom": -5.4}, "ground_state": {"method": "r²SCAN+U", "program": "dft", "energy_above_hull_meV_per_atom": 4, "magnetic_order": "antiferromagnetic"}, "notes_on_the_results": {"notes": ["It isn't an altermagnet, since a translation takes one spin's atoms to the other's, which makes the two spins' bands the same at every k-point. Of the orders that were searched, the best altermagnet lies 5.4 meV per Cu higher. That compares the best order of each sort on the structure and k-points of the search's rougher runs, and so leaves out what each gains by relaxing."]}}